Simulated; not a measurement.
{"formula": "Cu2NiTaO6", "space_group": "P1", "property": "spontaneous polarisation and its reversal", "method": {"name": "r²SCAN+U (U = 2.4 eV on Ni), with a search for a non-polar structure from which the Berry phase could be followed, at 0 K", "program": "The DFT code, with our own scripts for that search", "known_error": "The error of these figures isn't known, since our tests against measurement counted no such run."}, "notes": ["References were sought only in the cell of the crystal's magnetic order. An antipolar order that needs a larger cell wasn't tried, and could lie far lower, even below the crystal.", "The values leave out spin–orbit coupling.", "The remaining notes are on the crystal's structure and ground state.", "r²SCAN binds monovalent Cu in oxides too weakly against divalent Cu and the metal, by about 0.1 eV for each Cu atom in our test against measurement. So it makes Cu₂O unstable against CuO and Cu, though the real one is stable.", "r²SCAN+U can choose the wrong magnetic order, or give one to a crystal that really has none."], "caution": "Some of these results are doubtful; see the notes after them.", "values": {"spontaneous_polarisation_μC_per_cm2": null, "switching_barrier_upper_bound_meV_per_atom": null, "polar_well_depth_upper_bound_meV_per_atom": null, "ideal_switching_field_upper_bound_MV_per_cm": null}, "structure": {"cell": {"a": 4.99, "b": 5.139, "c": 5.41, "alpha": 63.45, "beta": 89.83, "gamma": 60.31}, "sites": [["Cu", "1a", 0, 0, 0], ["Cu", "1a", 0.4953, 0.0183, 0.4744], ["Ni", "1a", 0.7913, 0.4167, 0.3872], ["Ta", "1a", 0.2837, 0.4322, 0.8741], ["O", "1a", 0.1087, 0.4925, 0.1939], ["O", "1a", 0.2205, 0.8853, 0.7019], ["O", "1a", 0.3894, 0.9228, 0.1804], ["O", "1a", 0.5935, 0.2056, 0.7021], ["O", "1a", 0.703, 0.2073, 0.1885], ["O", "1a", 0.9028, 0.5461, 0.667]], "relaxed_in": "r²SCAN+U (U = 2.4 eV on Ni)", "starting_structure": "a calculated one from the Alexandria database"}, "ground_state": {"method": "r²SCAN+U", "program": "dft", "energy_above_hull_meV_per_atom": 85, "magnetic_order": "antiferromagnetic"}, "notes_on_the_results": {"notes": ["No polarisation or barrier is given. The reference is a non-polar structure halfway to the reversed crystal, but it came out with no gap, or one under 0.15 eV, which in a magnet may be a failing of the calculation. Each atom is taken straight to a nearby place of its kind in the reversed copy, so routes on which a group turns far, and most on which layers slide, aren't tried.", "Relaxed with its symmetry held, the reference has space group P-1, and came out 54.2 meV per atom above the crystal.", "With its own axes and origin, it has a = 5.048 Å, b = 5.152 Å, c = 5.522 Å, alpha = 90.72°, beta = 116.51° and gamma = 119.27°, with Cu at 2i (0.3884, 0.6941, 0.0797), Ni at 1a (0, 0, 0), Ta at 1g (0, 0.5, 0.5), O at 2i (0.1402, 0.7288, 0.2473), O at 2i (0.1634, 0.8777, 0.7701) and O at 2i (0.4879, 0.5994, 0.7759).", "This reference did relax, but we give no depth for the polar well where a calculation on its route failed or is in doubt.", "With a U this crystal's electrons have several states, which weren't searched again in the reference. That could therefore lie lower, so its energy, the well's depth and the field aren't given as values. Where a reference slides back into the crystal, it is relaxed again from a symmetric filling of the orbitals, which can leave it tens of meV per atom too high.", "The remaining notes are on the crystal's structure and ground state.", "The crystal has moments on Cu, which has no U, and in our tests on such compounds the gap in r²SCAN+U was typically a third of HSE06's."]}, "run_times": {"this_property": ["r²SCAN+U relaxation, 2 runs (20 atoms, spin-polarised): 34 s (192 k-points, 2 steps) and 44 s (90 k-points, 13 steps) on 16 vCPUs (AMD EPYC).", "r²SCAN+U single point (20 atoms, 420 k-points, spin-polarised): 54 s on 16 vCPUs (AMD EPYC).", "Together these used 35 vCPU-minutes."]}}